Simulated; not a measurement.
{"formula": "Li4GeV2SiO10", "space_group": "P-4m2", "property": "electric field gradients and quadrupole couplings", "method": {"name": "r²SCAN+U (U = 1 eV on V)", "program": "dft", "known_error": "In our tests on 74 crystals, none a known magnet or with a U, 83 quadrupole couplings lay typically 10% from the measured ones, but small ones can be far off, and in four salts with nearly degenerate d orbitals Fe's Mössbauer splittings were mostly 1.6 to 3 times too large."}, "notes": ["The gradients are for atoms at rest. Vzz is the tensor's principal value of largest size. A coupling is the size of eQVzz/h, for the isotope's tabulated quadrupole moment Q (Stone, IAEA, INDC(NDS)-0833, 2021). A site's number counts its element's sites in the structure's order.", "The gradients are those of the magnetic state, whose order, uneven filling of the orbitals or slight distortion can give a site a gradient or an asymmetry that the structure's symmetry forbids. Where it makes a site's atoms differ, the largest is given. An NQR line leaves out the hyperfine field of that order, which would split it.", "The remaining notes are on the crystal's structure and ground state.", "r²SCAN+U can choose the wrong magnetic order, or give one to a crystal that really has none.", "A U can give moments to a compound with one d electron that really has none, as it does the metal SrVO₃, and VO₂, whose ions really pair."], "caution": "The crystal's structure or ground state is in some doubt; see the notes after the results.", "structure": {"cell": {"a": 6.42, "c": 4.488}, "sites": [["Li", "4h", 0.2447, 0.2447, 0], ["Ge", "1c", 0.5, 0.5, 0.5], ["V", "2g", 0, 0.5, 0.4104], ["Si", "1d", 0, 0, 0.5], ["O", "2g", 0, 0.5, 0.7751], ["O", "4j", 0.2048, 0, 0.7162], ["O", "4k", 0.2843, 0.5, 0.2628]], "relaxed_in": "r²SCAN+U (U = 1 eV on V)", "starting_structure": "a calculated one from the Materials Project"}, "values": {"sites": {"Li": {"Vzz_1e21_V_per_m2": 0.29, "asymmetry": 0.03, "isotope": "7Li", "quadrupole_coupling_size_MHz": 0.28, "highest_NQR_line_MHz": 0.14}, "Ge": {"Vzz_1e21_V_per_m2": -0.42, "asymmetry": 0.01, "isotope": "73Ge", "quadrupole_coupling_size_MHz": 1.98, "highest_NQR_line_MHz": 0.331}, "V": {"Vzz_1e21_V_per_m2": 11.2, "asymmetry": 0.18, "Vzz_axis": "along c (towards a neighbouring O)", "isotope": "51V", "quadrupole_coupling_size_MHz": 14.1, "highest_NQR_line_MHz": 3.01}, "Si": {"Vzz_1e21_V_per_m2": 0.23, "asymmetry": 0.01}, "O1": {"Vzz_1e21_V_per_m2": -0.79, "asymmetry": 0.24, "isotope": "17O", "quadrupole_coupling_size_MHz": 0.487, "highest_NQR_line_MHz": 0.144}, "O2": {"Vzz_1e21_V_per_m2": 6.05, "asymmetry": 0.75, "isotope": "17O", "quadrupole_coupling_size_MHz": 3.74, "highest_NQR_line_MHz": 1.03}, "O3": {"Vzz_1e21_V_per_m2": 9.2, "asymmetry": 0.59, "isotope": "17O", "quadrupole_coupling_size_MHz": 5.69, "highest_NQR_line_MHz": 1.61}}}, "ground_state": {"method": "r²SCAN+U", "program": "dft", "energy_above_hull_meV_per_atom": 3, "magnetic_order": "antiferromagnetic"}, "notes_on_the_results": {"notes": ["By Löwdin's projections, V's d orbitals hold 3.22 electrons, and dxy + dx²−y² − (dxz + dyz)/2 − dz² is +0.48, with z along the axis of Vzz. These counts move charge from anions to cations, so they compare only between sites with like neighbours, and to about 0.03 electron. A positive imbalance makes Vzz more positive, but uneven p orbitals, which aren't counted, often outweigh it.", "The remaining notes are on the crystal's structure and ground state.", "The electrons with a U may settle in several states, and this is the lowest that a search found in this cell."]}, "run_times": {"this_property": ["r²SCAN+U single point with electric field gradients (36 atoms, 96 k-points, spin-polarised): 46 s on 16 vCPUs (Intel Xeon).", "r²SCAN+U single point (36 atoms, 96 k-points, spin-polarised): 37 s on 16 vCPUs (AMD EPYC).", "Together these used 22 vCPU-minutes."]}}